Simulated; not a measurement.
{"formula": "LaRh3SiB", "space_group": "Cmcm", "property": "optical response and colour of a metal", "method": {"name": "r²SCAN", "program": "dft", "known_error": "In our tests on 21 metals, its reflectance near 633 nm missed the measured one by 4 percentage points in the median, but by 19 to 28 in copper, TiN and AuAl₂, and in an earlier test by 38 in VN."}, "notes": ["The spectrum is that of independent particles, without local fields or spin–orbit coupling. The free electrons' damping isn't calculated, but taken as 0.1 eV. The transitions between bands are smeared by 0.1 eV, and their lifetimes, which would smooth peaks and dips, are left out.", "A reflectance is a flat surface's at normal incidence, and the colour is that of its mirror reflection in daylight. They and ε are means over polarisations. The film is free-standing and has that mean ε, and the sunlight is AM1.5G. The sphere is far smaller than the wavelength, and a value for a range is a mean over photon energy.", "r²SCAN misplaces the f levels of La, so the transitions from or to them are unreliable.", "The lowest plasmon is taken as the first energy at which ε₁ rises through zero with an ε₂ under 2, or under 5 if that zero is sharp. The strongest peak of energy loss can lie far higher. Over 8 eV ε₁ often grazes zero, so the plasmon can be many eV wide, and another zero could have counted. Its energy hasn't been tested against measurement."], "values": {"unscreened_plasma_energy_of_free_electrons_eV": 2.52, "least_unscreened_plasma_energy_over_polarisations_eV": 2.03, "polarisation_of_plasmon_and_onset": "along b", "lowest_plasmon_eV": 12.81, "interband_onset_eV": null, "reflectance_percent": {"450 nm": 48, "550 nm": 47, "633 nm": 52, "650 nm": 52}, "permittivity_at_633_nm": {"ε1": 2.6, "ε2": 20}, "interband_ε2": {"0.5 eV": 18, "0.75 eV": 29, "1 eV": 23, "1.25 eV": 22, "1.5 eV": 26, "2 eV": 19, "3 eV": 13, "5 eV": 8.3}, "colour_CIELAB": {"L*": 75, "a*": 2, "b*": 0, "C*": 2}, "sunlight_absorbed_by_an_opaque_piece_percent": 49, "daylight_through_a_10_nm_film_percent": 26, "width_of_hyperbolic_range_eV": 0.0, "absorption_of_a_small_sphere_in_water_um2_per_um3": {"400 to 700 nm": 14, "700 to 1350 nm": 4.1}, "mean_interband_ε2_from_800_to_2500_nm": 24}, "structure": {"cell": {"a": 5.722, "b": 12.18, "c": 5.735}, "sites": [["La", "4c", 0, 0.2455, 0.25], ["Rh", "4c", 0, 0.7036, 0.25], ["Rh", "8e", 0.2523, 0, 0], ["Si", "4c", 0, 0.895, 0.25], ["B", "4c", 0, 0.5331, 0.25]], "relaxed_in": "r²SCAN", "starting_structure": "a calculated one from the Alexandria database"}, "ground_state": {"method": "r²SCAN", "program": "dft", "energy_above_hull_meV_per_atom": 68, "magnetic_order": "none"}, "notes_on_the_results": {"notes": ["The free electrons' plasma energy is 2.52 eV (2.0 along a, 2.8 along b and 2.7 along c). The plasmon is given for light polarised along b, where the crystal conducts best. That polarisation's ε₁ first rises through zero at 0.47 eV, but with an ε₂ of 18 that is too damped to count as a plasmon. The lowest zero that is sharp, or has little loss, is the plasmon at 12.81 eV.", "Up to 8 eV, the mean ε₂ of the transitions between bands has local peaks of 30 at 0.8 eV and 27 at 1.6 eV. For light polarised along b, the ε₂ of the transitions between bands is already over 1 at 0.3 eV, the lowest energy that is looked at, so no onset is given. A clear window, in which it stays under 1 just above the plasmon, is looked for only where the plasmon lies under 5 eV.", "At 633 nm, depending on the polarisation, it reflects 55% along a, 50% along b and 49% along c, a contrast of 6 points.", "The absorption of a small sphere of it in water has no strong, clear peak between 0.5 and 5 eV, but rises to 56 μm² per μm³ by 5 eV. The sphere's plasmon needs ε₁ near −3.5 and a small ε₂.", "From 3.81 eV to 5.19 eV, ε₁ is negative for one polarisation and positive for another, and that is the widest of several such stretches. But to count as hyperbolic it has to be larger in size than ε₂ in both, and no such range is 0.05 eV wide. Within that stretch it comes nearest at 3.96 eV, where ε is 2.3 + 13i along a, −1.4 + 10i along b and −0.72 + 12i along c."]}, "run_times": {"this_property": ["r²SCAN single point with independent-particle optics (12 atoms, 288 k-points, 184 bands, k·p interpolation between the k-points): 3.7 min on 4 vCPUs (Intel Xeon)."]}}